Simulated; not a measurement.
{"formula": "Na2Te2O5", "space_group": "C2/c", "property": "point defect", "of": {"defect": "Sb on Te's site", "site": ["Te", "8f", 0.1896, 0.4114, 0.4537]}, "method": {"name": "DD-RSH-CAM supercell at one k-point, with the atoms held where r²SCAN left them after a search in PBEsol, and corrected for its size", "program": "VASP 6.6.1, with our DFT code for the band gap and the permittivities, and pydefect 0.10.1 for the correction", "known_error": "Seventeen donors' levels were 0.19 eV from measured ones on average, but the six deeper than 0.1 eV were 0.4 off and the worst 1.7."}, "notes": ["Charges from +1 to −1 were calculated, in a supercell of 72 atoms whose images lie 9.8 Å apart. There, at one mean-value k-point, away from Γ, VASP relaxed nine defect structures with PBEsol, and then, with r²SCAN, the best at each charge that the defect held. A relaxation stops, often at its first step in the second functional, once it is predicted to gain under 4 meV more in the first or 8 meV in the second, and that gain is counted. One that runs out of steps may have up to 50 meV left. The size correction (after Kumagai and Oba) uses a static permittivity of 6 to 40 by axis. Of two sites it is on the one that is lowest at a charge of −1, by 0.00 eV in PBEsol. Its other charges were started only there, and on another site its levels may differ.", "VASP then ran DD-RSH-CAM on four of the defect's structures and on the perfect cell, with the atoms held. Those are the states that were stable in r²SCAN or might become so, and the hybrid hasn't tested any other charge. The valence-band top is the perfect cell's highest level, moved by r²SCAN's step from its k-point to the true top, and the gap of 5.4 eV is DD-RSH-CAM's by our DFT code. These values leave out spin–orbit coupling, which narrows the ground state's gap by 0.04 eV. DD-RSH-CAM's share of exact exchange falls from 100% at short range to 28% at long range, which is the inverse of the crystal's electronic permittivity, and is half way between at 0.4 Å.", "Only the nearest neighbours are listed, so longer bonds may be left out.", "The remaining notes are on the crystal's structure and ground state.", "The gap in r²SCAN is typically 20 to 30% too narrow, by our tests."], "caution": "Some of these results are doubtful; see the notes after them.", "values": {"host_band_gap_eV": 5.4, "stable_charges": [1, 0, -1], "transition_levels": [{"charges": "+1/0", "above_valence_band_eV": 1.83, "below_conduction_band_eV": 3.56}, {"charges": "0/-1", "above_valence_band_eV": 1.93, "below_conduction_band_eV": 3.47}]}, "structure": {"cell": {"a": 23.513, "b": 4.894, "c": 9.741, "beta": 102.63}, "sites": [["Na", "8f", 0.0511, 0.0174, 0.4111], ["Na", "8f", 0.1709, 0.0068, 0.706], ["Te", "8f", 0.06, 0.4954, 0.1779], ["Te", "8f", 0.1896, 0.4114, 0.4537], ["O", "8f", 0.046, 0.47, 0.861], ["O", "8f", 0.0523, 0.1194, 0.1549], ["O", "8f", 0.1459, 0.4958, 0.248], ["O", "8f", 0.1475, 0.0989, 0.4621], ["O", "8f", 0.2469, 0.252, 0.3654]], "relaxed_in": "r²SCAN", "starting_structure": "a measured one from the Crystallography Open Database"}, "ground_state": {"method": "r²SCAN", "program": "our DFT code", "energy_above_hull_meV_per_atom": 0, "magnetic_order": "none"}, "notes_on_the_results": {"notes": ["As the Fermi level rises through the gap, the defect's charge goes from +1 to 0, then −1. (+1/0) lies 1.83 eV above the valence-band top and 3.56 eV below the conduction-band bottom. (0/−1) lies 1.93 eV above the valence-band top and 3.47 eV below the conduction-band bottom.", "Counting from the valence-band top, the study from r²SCAN's energies, in HSE06's gap of 4.1 eV, has (+1/0) unsettled at 0.29 eV; (0/−1) at 1.47 eV. That puts (0/−1) 2.62 eV below HSE06's conduction-band bottom. That study's energy at a charge of 0 isn't plain r²SCAN's, whose self-interaction tends to spread a carrier. The trapped hole's energy is taken from its orbital, as calculated in the same structure without that carrier.", "At a charge of −1, it has 4 O at 1.90 to 2.27 Å, where Te had 4 O at 1.83 to 2.20 Å. At a charge of 0, with one unpaired electron and 85% of the atoms' spin on one Sb and three O, it has 4 O at 1.87 to 2.17 Å, where Te had 4 O at 1.83 to 2.20 Å. At a charge of +1, it has 4 O at 1.84 to 1.99 Å, where Te had 4 O at 1.83 to 2.20 Å, and lies 0.4 Å off the site.", "At a charge of 0, DD-RSH-CAM leaves a force of 2.1 eV/Å, net of any in the perfect cell, on an atom, so that state might gain up to some tenths of an eV by relaxing. With self-interaction taken out, the study in r²SCAN traps a hole 1.47 eV from the valence-band top, at a charge of 0. Methods can differ by half an eV or more on such a carrier, even on one structure.", "The charge 0 is stable by only 0.05 eV, which is within this method's error, so it may not be stable at all. In the study in r²SCAN, the last hole at a charge of +1 is bound hardly more deeply, if at all, than one that traps itself in the perfect crystal, which gains 0.44 eV with its self-interaction avoided. So it may belong or pass to the host, and that charge may not be stable. In our tests on nine oxides of Zn, Cd or main-group metals, DD-RSH-CAM's gap was always wider than the measured one, by 0.7 eV on average. So this gap may be too wide, and levels may lie nearer one edge or both than is given."]}, "run_times": {"this_property": ["Our DFT code, r²SCAN DFPT permittivity and Born charges with their ground state (36 atoms, 25 k-points, further k-points of its own for the field's response): 6 s on one H100 GPU.", "Our DFT code, RPA@r²SCAN dielectric matrix at one q-point with its ground state (36 atoms, 3 k-points, 2,281 empty bands, 100 eV screening cutoff): 2.5 min on 16 vCPUs (AMD EPYC).", "Our DFT code, DD-RSH-CAM single point (36 atoms, 10 k-points): 2.6 min on 16 vCPUs (AMD EPYC).", "Our DFT code, DD-RSH-CAM's screened stand-in single point with band energies (36 atoms, 10 k-points, bands at 4 k-points): 4.5 min on 16 vCPUs (Intel Xeon).", "Our DFT code, r²SCAN single point (36 atoms, 25 k-points): 34 s on 4 vCPUs (Intel Xeon Platinum 8259CL).", "Our DFT code, HSE06 single point with band energies (36 atoms, 10 k-points, bands at 4 k-points): 4.7 min on 16 vCPUs (Intel Xeon).", "Our DFT code, r²SCAN single point with band energies (36 atoms, 36 k-points, bands at 4 k-points): 36 s on 4 vCPUs (Intel Xeon 6975P-C).", "Our DFT code, r²SCAN DFPT Γ-point phonons, permittivity and Born charges with their ground state (36 atoms, 25 k-points, further k-points of its own for the field's response): 8 s on one H100 GPU.", "pydefect, finite-size charge corrections, 19 runs: 2 to 6 s each on 4 vCPUs (AMD EPYC), summing to 51 s.", "Its runs, timed or not, include those on the perfect crystal, and the semilocal search for the defect's structures."]}}